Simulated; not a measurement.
{"formula": "CeBr2Cl", "space_group": "P2_1/m", "property": "band gap", "method": {"name": "HSE06, without phonons or spin–orbit coupling", "program": "dft", "known_error": "We have no test on such magnets, and in our tests on 44 magnetic insulators of 3d metals HSE06 missed the measured gap by 0.7 eV on average."}, "notes": ["The remaining notes are on the crystal's structure and ground state.", "r²SCAN+U can choose the wrong magnetic order, or give one to a crystal that really has none."], "caution": "The crystal's structure or ground state is in some doubt; see the notes after the results.", "values": {"band_gap_eV": 4.45, "gap_type": "direct", "valence_top_at": "Γ", "conduction_bottom_at": "Γ", "least_direct_gap_eV": 4.45, "sizes_of_the_largest_moments_within_atomic_spheres_μB": {"Ce": 0.99}}, "structure": {"cell": {"a": 7.665, "b": 4.393, "c": 7.854, "beta": 116.83}, "sites": [["Ce", "2e", 0.1632, 0.25, 0.3329], ["Br", "2e", 0.1216, 0.25, 0.9094], ["Br", "2e", 0.5757, 0.25, 0.7039], ["Cl", "2e", 0.8186, 0.25, 0.4144]], "relaxed_in": "r²SCAN+U (U = 1 eV on Ce)", "starting_structure": "a calculated one from the Open Quantum Materials Database"}, "ground_state": {"method": "r²SCAN+U", "program": "dft", "energy_above_hull_meV_per_atom": 0, "band_gap_eV": 1.94, "magnetic_order": "ferromagnetic", "kind_of_order_is_decided_in_this_method": false}, "notes_on_the_results": {"notes": ["Both edges belong to the majority spin.", "The remaining notes are on the crystal's structure and ground state.", "The magnetic order is undecided, since the lowest states are too close to rank with confidence.", "The gap depends on the order: in r²SCAN+U and on the same k-points, another state, with opposed spins and no net moment, has a gap that is 0.08 eV wider."]}, "run_times": {"this_property": ["HSE06 single point with band energies (8 atoms, 45 k-points, bands at 8 k-points, spin-polarised): 7.9 min on 16 vCPUs (Intel Xeon)."]}}